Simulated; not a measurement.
{"formula": "Mg4PdSn2", "space_group": "Cmmm", "property": "plasma frequency and Fermi velocity", "method": {"name": "r²SCAN", "program": "The DFT code and BoltzTraP2 26.3.1", "known_error": "In our tests on 28 metals, its plasma frequencies missed the measured ones by 13% in the median and were mostly too high, most of all in the magnets Fe and FeSn, at 1.7 and 2.6 times the measured."}, "notes": ["BoltzTraP2 interpolated the bands from 1463 irreducible k-points. The sums over the Fermi surface are at 300 K, without spin–orbit coupling. The plasma frequency is Drude's, unscreened. All electrons are taken to have one mean free path λ, which isn't calculated. Correlations that make electrons heavier are left out."], "values": {"plasma_frequency_eV": 5.37, "rms_fermi_velocity_1e5_m_per_s": 8.86, "resistivity_times_mean_free_path_1e-16_ohm_m2": 15.8, "lowest_plasma_frequency_eV": 4.83, "highest_plasma_frequency_eV": 5.8, "resistivity_times_mean_free_path_along_best_axis_1e-16_ohm_m2": 13.2, "resistivity_times_mean_free_path_along_worst_axis_1e-16_ohm_m2": 19.1}, "structure": {"cell": {"a": 8.134, "b": 8.368, "c": 4.455}, "sites": [["Mg", "4e", 0.25, 0.25, 0], ["Mg", "4j", 0, 0.2105, 0.5], ["Pd", "2a", 0, 0, 0], ["Sn", "4h", 0.2851, 0, 0.5]], "relaxed_in": "r²SCAN", "starting_structure": "a calculated one from the Alexandria database"}, "ground_state": {"method": "r²SCAN", "program": "dft", "energy_above_hull_meV_per_atom": 138, "magnetic_order": "none"}, "notes_on_the_results": {"notes": ["The plasma frequency is 5.80 eV along a, 5.42 along b and 4.83 along c, with a root mean square of 5.37. On their own k-mesh, these sums have 0.30 states per eV and atom at the Fermi level.", "The resistivity times λ is 13.2 × 10⁻¹⁶ Ω m² along a, 16.1 along b and 19.1 along c, with a harmonic mean of 15.8."]}, "run_times": {"this_property": ["r²SCAN single point with band energies (7 atoms, 300 k-points, bands at 84 k-points): 18 s on 4 vCPUs (Intel Xeon).", "r²SCAN single point with band energies, 6 runs (7 atoms, 300 k-points): from 6 s (bands at 552 k-points) to 37 s (bands at 1,463 k-points) on 16 vCPUs, summing to 82 s.", "BoltzTraP2, band interpolation and Boltzmann transport, 4 runs (7 atoms, 6 bands): from 10 s (84 irreducible k-points) to 20 s (1,463 irreducible k-points) on 4 vCPUs (Intel Xeon), summing to 56 s.", "Together these used 27 vCPU-minutes."]}}